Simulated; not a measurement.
{"formula": "RbCeIn2Cl6", "space_group": "R3", "property": "a calculation that gave no result", "of": {"calculation": "magnetocrystalline anisotropy", "settings": {"functional": "r2SCAN", "self-consistent": false}}, "method": {"name": "magnetocrystalline anisotropy, for the crystal as relaxed in r²SCAN+U (U = 1 eV on Ce)", "program": "dft"}, "notes": ["The remaining notes are on the crystal's structure and ground state.", "In our tests on UO₂, CeO₂ and CeF₃, the gap in r²SCAN+U was about 1 to 3 eV too narrow (against the measured gaps in Chen and Kaltsoyannis, J. Phys. Chem. C 126, 11426, 2022; Lukens et al., Chemical Science, 2023; and Itoh et al., Journal of Luminescence, 2009).", "r²SCAN+U can choose the wrong magnetic order, or give one to a crystal that really has none."], "caution": "The crystal's structure or ground state is in some doubt; see the notes after the results.", "structure": {"cell": {"a": 8.03, "c": 19.168}, "sites": [["Rb", "3a", 0, 0, 0], ["Ce", "3a", 0, 0, 0.4839], ["In", "3a", 0, 0, 0.271], ["In", "3a", 0, 0, 0.7797], ["Cl", "9b", 0.0043, 0.2618, 0.3864], ["Cl", "9b", 0.0045, 0.6011, 0.2192]], "relaxed_in": "r²SCAN+U (U = 1 eV on Ce)", "starting_structure": "a calculated one from the Alexandria database"}, "ground_state": {"method": "r²SCAN+U", "program": "dft", "energy_above_hull_meV_per_atom": 54, "magnetic_order": "ferromagnetic", "kind_of_order_is_decided_in_this_method": false}, "notes_on_the_results": {"notes": ["The anisotropy is not settled, since r²SCAN loses the gap that the crystal has in its ground state; and since the spins' response to spin–orbit coupling could not be solved in second variation. The finest k-mesh has 125 points, with a smearing of 0.1 eV.", "The remaining notes are on the crystal's structure and ground state.", "The magnetic order is undecided, since the lowest states are too close to rank with confidence. The spins lie 7.9 Å or more apart and hardly couple, so they would be paramagnetic at all but the lowest temperatures."]}, "run_times": {"this_calculation": ["r²SCAN single point with force-theorem magnetic anisotropy, stopped by an error (10 atoms, 3×3×3 k-mesh, spin-polarised): 17 s on 16 vCPUs (AMD EPYC).", "r²SCAN single point (10 atoms, 3×3×3 k-mesh, spin-polarised): 19 s on 4 vCPUs (AMD EPYC).", "r²SCAN single point (10 atoms, 5×5×5 k-mesh, spin-polarised): 52 s on 16 vCPUs (Intel Xeon).", "pymatgen, Ewald sums of magnetic dipoles: 1 s on 4 vCPUs (AMD EPYC).", "Together these used 20 vCPU-minutes."]}}